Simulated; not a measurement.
{"formula": "LiInRh4O8", "space_group": "F-43m", "property": "elastic stiffness", "method": {"name": "r²SCAN, from the stresses under strains of about 1% with the atoms relaxed, at 0 K", "program": "dft", "known_error": "In our tests of r²SCAN on semiconductors and insulators without moments, the bulk modulus was typically 6% from the measured one (167 crystals), and the shear modulus 4%, mostly too high (57)."}, "notes": ["The constants are the independent ones, in Voigt's notation.", "The first three moduli are a polycrystal's, as Hill's means of Reuss's and Voigt's bounds, and they give the sound speeds and the Debye temperature. The hydrostatic bulk modulus is a single crystal's, in the limit of zero pressure. The minimum conductivity is Cahill's estimate of what vibrations alone would carry in the same solid fully disordered, at high temperature, and isn't the crystal's.", "An elastically stable crystal can still have unstable vibrations.", "The remaining notes are on the crystal's structure and ground state.", "The gap of an oxide of Zn, Cd, In or tetravalent Sn in r²SCAN is often half the real one."], "values": {"bulk_modulus_GPa": 165, "shear_modulus_GPa": 48.9, "young_modulus_GPa": 133, "poisson_ratio": 0.36, "elastically_stable": true, "elastic_constants_GPa": {"C11": 215, "C12": 140, "C44": 58.3}, "density_g_per_cm3": 6.79, "hydrostatic_bulk_modulus_GPa": 165, "bulk_modulus_bounds_GPa": [165, 165], "shear_modulus_bounds_GPa": [47.8, 50.0], "universal_anisotropy_index": 0.23, "bulk_over_shear_modulus": 3.37, "young_moduli_along_x_y_z_GPa": [105, 105, 105], "linear_compressibilities_along_x_y_z_per_TPa": [2.02, 2.02, 2.02], "longitudinal_sound_speed_km_per_s": 5.82, "transverse_sound_speed_km_per_s": 2.68, "mean_sound_speed_km_per_s": 3.02, "debye_temperature_K": 398, "minimum_lattice_thermal_conductivity_W_per_m_K": 1.2}, "structure": {"cell": {"a": 8.648}, "sites": [["Li", "4a", 0, 0, 0], ["In", "4c", 0.25, 0.25, 0.25], ["Rh", "16e", 0.6272, 0.6272, 0.6272], ["O", "16e", 0.3885, 0.3885, 0.3885], ["O", "16e", 0.8615, 0.8615, 0.8615]], "relaxed_in": "r²SCAN", "starting_structure": "a calculated one from the Materials Cloud three-dimensional crystals database, as copied in the data set Massive Atomic Diversity"}, "ground_state": {"method": "r²SCAN", "program": "dft", "energy_above_hull_meV_per_atom": 5, "magnetic_order": "none"}, "run_times": {"this_property": ["r²SCAN relaxation in a fixed cell for the elastic constants, 3 runs (14 atoms, 7×7×7 k-mesh): from 9 s (2 steps) to 24 s (5 steps) on 16 vCPUs (AMD EPYC), summing to 55 s."]}}